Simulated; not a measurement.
{"series": "Grain boundaries in V (bcc): symmetric tilt about [001]", "what_changes": "the tilt angle, which is 0° on (100)", "about": "These values are gathered from the members' own records, and the series may have further members that aren't given here. A pair of members is compared in the methods that have both. The methods disagree on it if two put it in opposite orders, each by more than any stated margin, and it's otherwise too close to tell if one is within that margin. Signs are counted likewise. A percentage is null where the mean size is within the margin. Agreement between methods doesn't show that they're right.", "quantities": [{"quantity": "the boundary's energy, in J/m²", "methods_and_checks": ["DFT at 0 K in the DFT code, on the lowest form that a search with potentials found, but for any that was set aside. The parted faces keep the boundary's repeat, with no larger reconstruction, and may keep part of the boundary. This sort missed its lab check, of clean boundaries in metals. The median of three of our higher-energy boundaries stood for a polycrystal. The energies were measured hot, and ours are at 0 K. Works of separation are unchecked."], "members": [{"member": "12.7°, Σ41 (910)[001] symmetric tilt boundary"}, {"member": "16.3°, Σ25 (710)[001] symmetric tilt boundary"}, {"member": "22.6°, Σ13 (510)[001] symmetric tilt boundary"}, {"member": "28.1°, Σ17 (410)[001] symmetric tilt boundary"}, {"member": "36.9°, Σ5 (310)[001] symmetric tilt boundary"}, {"member": "46.4°, Σ29 (730)[001] symmetric tilt boundary"}, {"member": "53.1°, Σ5 (210)[001] symmetric tilt boundary"}, {"member": "61.9°, Σ17 (530)[001] symmetric tilt boundary"}, {"member": "67.4°, Σ13 (320)[001] symmetric tilt boundary"}, {"member": "71.1°, Σ37 (750)[001] symmetric tilt boundary"}, {"member": "73.7°, Σ25 (430)[001] symmetric tilt boundary"}]}, {"quantity": "the work of separation, in J/m²", "methods_and_checks": ["DFT at 0 K in the DFT code, on the lowest form that a search with potentials found, but for any that was set aside. The parted faces keep the boundary's repeat, with no larger reconstruction, and may keep part of the boundary. This sort missed its lab check, of clean boundaries in metals. The median of three of our higher-energy boundaries stood for a polycrystal. The energies were measured hot, and ours are at 0 K. Works of separation are unchecked."], "members": [{"member": "12.7°, Σ41 (910)[001] symmetric tilt boundary"}, {"member": "16.3°, Σ25 (710)[001] symmetric tilt boundary"}, {"member": "22.6°, Σ13 (510)[001] symmetric tilt boundary"}, {"member": "28.1°, Σ17 (410)[001] symmetric tilt boundary"}, {"member": "36.9°, Σ5 (310)[001] symmetric tilt boundary"}, {"member": "46.4°, Σ29 (730)[001] symmetric tilt boundary"}, {"member": "53.1°, Σ5 (210)[001] symmetric tilt boundary"}, {"member": "61.9°, Σ17 (530)[001] symmetric tilt boundary"}, {"member": "67.4°, Σ13 (320)[001] symmetric tilt boundary"}, {"member": "71.1°, Σ37 (750)[001] symmetric tilt boundary"}, {"member": "73.7°, Σ25 (430)[001] symmetric tilt boundary"}]}, {"quantity": "the excess volume, in Å³/Å²", "methods_and_checks": ["DFT at 0 K in the DFT code, on the lowest form that a search with potentials found, but for any that was set aside. The parted faces keep the boundary's repeat, with no larger reconstruction, and may keep part of the boundary. This sort missed its lab check, of clean boundaries in metals. The median of three of our higher-energy boundaries stood for a polycrystal. The energies were measured hot, and ours are at 0 K. Works of separation are unchecked."], "members": [{"member": "12.7°, Σ41 (910)[001] symmetric tilt boundary"}, {"member": "16.3°, Σ25 (710)[001] symmetric tilt boundary"}, {"member": "22.6°, Σ13 (510)[001] symmetric tilt boundary"}, {"member": "28.1°, Σ17 (410)[001] symmetric tilt boundary"}, {"member": "36.9°, Σ5 (310)[001] symmetric tilt boundary"}, {"member": "46.4°, Σ29 (730)[001] symmetric tilt boundary"}, {"member": "53.1°, Σ5 (210)[001] symmetric tilt boundary"}, {"member": "61.9°, Σ17 (530)[001] symmetric tilt boundary"}, {"member": "67.4°, Σ13 (320)[001] symmetric tilt boundary"}, {"member": "71.1°, Σ37 (750)[001] symmetric tilt boundary"}, {"member": "73.7°, Σ25 (430)[001] symmetric tilt boundary"}]}]}